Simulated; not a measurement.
{"formula": "ErPt3", "space_group": "Pm-3m", "property": "relaxed structure and ground state", "method": {"name": "vdW-DF-cx", "program": "VASP 6.6.1", "in_general": "The crystal is relaxed with density functional theory in VASP, a plane-wave PAW code, using vdW-DF-cx, a nonlocal van der Waals functional, with spin. DFT starts from a learned potential's guess (PET-MAD or PET-OMat) where that lies near the starting structure, and from the starting structure too where the guess goes far. A few collinear magnetic orders are tried wherever a moment survives, and the relaxation keeps the starting symmetry unless such an order lowers it. All this is at 0 K, for perfectly ordered crystals, without zero-point energy, spin–orbit coupling or a Hubbard U. VASP gives the energies, forces and stresses, and our own optimiser moves the atoms and the cell, with the stress corrected for the finite cutoff.", "caveats": ["Holding 4f in the core can leave false steps in formation energy against La and Lu, which keep it in the valence. We haven't measured them in vdW-DF-cx. A frozen 4f shell overstates the lanthanides' contraction. In our r²SCAN tests against measured cells, insulators' volumes were typically 2% too large with Pr or Nd and 1 to 2% too small with Dy to Tm, against 0.5% too large with Y, La or Lu.", "Our PAW files hold the 4f electrons of Er in the core, as those of a trivalent ion, so its 4f moments and levels are left out unless a method treats that shell by name."]}, "notes": ["Er is calculated as trivalent, with its 4f electrons held in the core, so their moment and levels are left out.", "Holding 4f in the core can leave false steps in formation energy against La and Lu, which keep it in the valence. We haven't measured them in vdW-DF-cx. A frozen 4f shell overstates the lanthanides' contraction. In our r²SCAN tests against measured cells, insulators' volumes were typically 2% too large with Pr or Nd and 1 to 2% too small with Dy to Tm, against 0.5% too large with Y, La or Lu."], "structure": {"cell": {"a": 4.048}, "sites": [["Er", "1a", 0, 0, 0], ["Pt", "3c", 0, 0.5, 0.5]], "relaxed_in": "vdW-DF-cx", "starting_structure": "a measured one from the Crystallography Open Database", "before_relaxation": {"space_group": "Pm-3m", "cell": {"a": 4.052}, "sites": [["Er", "1a", 0, 0, 0], ["Pt", "3c", 0, 0.5, 0.5]]}}, "values": {"volume_Å3_per_atom": 16.59, "density_g_per_cm3": 18.83, "formation_energy_eV_per_atom": -1.086, "band_gap_eV": 0.0, "magnetic_order_without_4f_moments": "none"}, "measured": ["Measured at an unlisted temperature: a = 4.052 Å (Erdmann and Keller, Journal of Solid State Chemistry 7, 40, 1973; COD 1524324). The relaxed volume is 0.3% smaller."], "notes_on_the_results": {"notes": ["Relaxed ErPt₃: space group Pm-3m, 4 atoms in the primitive cell, 16.59 Å³ per atom, 18.83 g/cm³", "Neighbours: Er has 12 Pt at 2.86 Å [cuboctahedron]. Pt has 4 Er at 2.86 Å and 8 Pt at 2.86 Å [cuboctahedron].", "Formation energy: −1.086 eV per atom, from hcp Er (space group P6_3/mmc) and fcc Pt (space group Fm-3m).", "Magnetism: no moments. No lower state came from starting with parallel spins. Er's 4f moment is left out, since its 4f electrons are held in the core.", "Band gap (vdW-DF-cx): none, so it is a metal. The density of states at the Fermi level, averaged over about 0.1 eV, is 0.76 per eV per atom."]}, "run_times": {"this_calculation": ["The learned potential PET-OMat, first guess at the structure, which DFT may not use (4 atoms): 12 s on 4 vCPUs (Intel Xeon).", "VASP, vdW-DF-cx single point, 3 runs (4 atoms, light settings): from 15 s (5×5×5 k-mesh, spin-polarised) to 41 s (500 k-points, spin-polarised) on 16 vCPUs (Intel Xeon), summing to 71 s.", "The learned potential PET-OMat, finite-difference Hessian to precondition DFT's relaxation, 2 runs (4 atoms): 7 s each on 4 vCPUs (Intel Xeon).", "VASP, vdW-DF-cx relaxation, 2 runs (4 atoms, 3 steps): 43 s (250 k-points) and 74 s (13×13×13 k-mesh) on 16 vCPUs (Intel Xeon).", "VASP, vdW-DF-cx single point with band energies (4 atoms, 686 k-points, bands at 78 k-points): 37 s on 16 vCPUs (AMD EPYC).", "Together these used 62 vCPU-minutes."]}}